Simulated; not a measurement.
{"formula": "FeAs4", "space_group": "C222_1", "property": "point defect", "of": {"defect": "S on As's site", "site": ["As", "8c", 0.2189, 0.4772, 0.7022]}, "method": {"name": "r²SCAN supercell at one k-point, searched from several starting structures in PBEsol, corrected for its size, and set against HSE06's band edges", "program": "VASP 6.6.1, with our DFT code for the band edges and the permittivity, and pydefect 0.10.1 for the correction"}, "notes": ["Charges from +1 to −1 were calculated, in a supercell of 60 atoms whose images lie 11.0 Å apart. There, at one mean-value k-point, away from Γ, VASP relaxed eleven defect structures with PBEsol, and then, with r²SCAN, the best at each charge that the defect held. A relaxation stops, often at its first step in the second functional, once it is predicted to gain under 4 meV more in the first or 8 meV in the second, and that gain is counted. One that runs out of steps may have up to 50 meV left. The size correction (after Kumagai and Oba) uses a static permittivity of 28 to 33 by axis. Of two sites it is on the one that is lowest at a charge of +1, by 0.07 eV in PBEsol. Its other charges were started only there, and on another site its levels may differ.", "Only the nearest neighbours are listed, so longer bonds may be left out. HSE06 may make the gap of a non-magnetic compound of Fe far too wide, as it does pyrite's by over 1 eV, so levels may lie nearer one edge or both than is given. The edges' error also passes into the formation energies of charged states, and of those with a shallow or localised carrier.", "The remaining notes are on the crystal's structure and ground state.", "r²SCAN puts the magnetic metals Cr, Fe and Co too low in energy beside many of their compounds, so one that has been made can seem unstable, most of all where that element is among its competing phases."], "caution": "Some of these results are doubtful; see the notes after them.", "values": {"host_band_gap_eV": 1.5, "stable_charges": [1, 0], "transition_levels": [{"charges": "+1/0", "above_valence_band_eV": 1.4, "below_conduction_band_eV": 0.1}], "formation_energy_with_fermi_level_at_valence_band_top_eV": {"+1": 0.14, "0": 1.54}, "formation_energy_with_fermi_level_in_mid_gap_eV": 0.89, "growth_for_these_energies": {"favours_the_defect": "most", "chemical_potentials_from_elements_at_0_K_eV": {"S": -0.7, "As": 0.0}, "in_equilibrium_with": ["the phases into which the crystal would decompose, in its place", "elemental As", "solid FeAs₂ from the Materials Project", "solid FeS from the Materials Project"]}, "unpaired_electrons": {"+1": 0, "0": 1}}, "structure": {"cell": {"a": 5.389, "b": 10.97, "c": 5.931}, "sites": [["Fe", "4b", 0, 0.1787, 0.25], ["As", "8c", 0.1815, 0.1881, 0.6242], ["As", "8c", 0.2189, 0.4772, 0.7022]], "relaxed_in": "r²SCAN", "starting_structure": "a calculated one from the Alexandria database"}, "ground_state": {"method": "r²SCAN", "program": "our DFT code", "energy_above_hull_meV_per_atom": 30, "magnetic_order": "none"}, "notes_on_the_results": {"notes": ["Aligned by the mean electrostatic potential, HSE06's valence-band top lies 0.59 eV below r²SCAN's, and its conduction-band bottom 0.36 eV above r²SCAN's, whose gap is 0.55 eV with the supercell's settings. Unless it is said below, a deep level stays put while those edges move, so its depth changes by that edge's shift.", "At a charge of 0 the electron has a wide orbital made of the band's own states, so that electron's energy is counted from the conduction-band bottom, and moves with it from r²SCAN to HSE06.", "At a charge of +1, it has 1 Fe at 2.21 Å and 2 As at 2.39 Å, where As had 1 Fe at 2.30 Å and 3 As at 2.43 to 2.59 Å (of which 1 As is now 2.85 Å away). At a charge of 0, with one unpaired electron and 51% of the atoms' spin on three Fe, it has 1 Fe at 2.19 Å and 2 As at 2.36 to 2.45 Å, where As had 1 Fe at 2.30 Å and 3 As at 2.43 to 2.59 Å (of which 1 As is now 2.86 Å away).", "These energies put the crystal 30 meV per atom above its competing phases of other formulas, so it is taken as level with them, which narrows the chemical potentials' range or fixes them.", "This method has missed carriers that trap themselves on low-spin Co in its oxides, so it may miss one on Fe here, and a level near a band edge may in truth be deeper. At a charge of −1 the extra electrons spread widely from each of the search's usual starting structures that settled in PBEsol, whose conduction band lies too low. So four distorted starting structures were relaxed again at a k-point where that band lies 0.15 eV higher. None gave a settled structure with those electrons localised in the gap. A DX centre isn't ruled out.", "With the Fermi level at the valence-band top, the formation energy is 3.16 eV at a charge of −1. By these runs that charge is never stable, and in a larger cell the defect may not keep it.", "The remaining notes are on the crystal's structure and ground state.", "Another structure of this formula, one built by analogy with a form of FeP₄, in space group C2/c, lies 13 meV per atom below the crystal.", "At its size, the gap in r²SCAN is typically 20 to 40% too narrow, by our tests, and can be under half the real one."], "on_the_method": {"known_error": "Twenty donors' levels were 0.15 eV from measured ones on average, but the seven deeper than 0.1 eV were 0.4 off and the worst 1.4; formation energies were 0.5 eV off for Schottky and Frenkel pairs, nearly all in halides, and a like calculation of neutral oxygen vacancies was 0.8 eV off."}}, "run_times": {"this_property": ["Our DFT code, r²SCAN single point (10 atoms, 72 k-points): 19 s on 4 vCPUs (Intel Xeon).", "Our DFT code, HSE06 single point with band energies (10 atoms, 90 k-points, bands at 10 k-points): 3.8 min on 16 vCPUs (Intel Xeon).", "Our DFT code, r²SCAN single point with band energies (10 atoms, 135 k-points, bands at 4 k-points): 19 s on 4 vCPUs (Intel Xeon).", "Our DFT code, r²SCAN DFPT Γ-point phonons, permittivity and Born charges with their ground state (10 atoms, 240 k-points, further k-points of its own for the field's response): 72 s on 16 vCPUs (Intel Xeon).", "pydefect, finite-size charge corrections, 11 runs: 2 to 3 s each on 4 vCPUs (AMD EPYC), summing to 30 s.", "Its runs, timed or not, include those on the perfect crystal, and any on an element, but not those behind its hull of competing phases."]}}